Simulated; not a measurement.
{"formula": "LuCuSi", "space_group": "P6_3/mmc", "property": "orbital make-up of the electronic states", "method": {"name": "r²SCAN, with Löwdin's projections of the states", "program": "our DFT code", "known_error": "In our tests on 61 crystals, our DFT code and VASP agreed within 0.05 eV on a centre and 1 point on a share nine times in ten, but another choice of orbitals often changes a share by 10 to 60% of itself, and typically moves a centre by 0.1 eV, or by 0.3 for an early metal's d and 0.7 for a metal's p."}, "notes": ["Our DFT code projects the states on free atoms' orbitals, made orthogonal by Löwdin's method, and our own script averages over energy, so counts and shares are approximate.", "A shell's centre is the mean energy of the middle 80% of its filled states, over all its element's atoms, and its marks are the means around their 10% and 90% points. Its count includes its share of the bonds, so a formally empty shell has one too.", "Energies are from the Fermi level, and states are counted down to −12 eV, or −17 for Lu 5d and Si 3p. A shell may have gaps between its marks, so its centre is a mean and needn't be a level. Weight in a distant band can pull a mark far out, and the centre too.", "Densities of states are of both spins, and are converged to about 5%, except beside narrow peaks and in dips. Those at the Fermi level are averaged over about 0.1 eV, so beside a steep edge they take in its tail.", "The rest of the states lies in shells that aren't named, such as most elements' outer s, or in no orbital, as between the atoms. Most metals' empty p shells aren't projected on, so their neighbours' counts and shares take in part of that weight.", "The d shell of Lu is wide enough to take in part of the neighbours' states, so its weight in the filled states and at the Fermi level can be too high.", "r²SCAN puts Lu's filled 4f levels too high, so their centre is too shallow.", "These states are calculated without spin–orbit coupling, which would split Lu 4f."], "structure": {"cell": {"a": 4.066, "c": 7.275}, "sites": [["Lu", "2a", 0, 0, 0], ["Cu", "2c", "1/3", "2/3", 0.25], ["Si", "2d", "1/3", "2/3", 0.75]], "relaxed_in": "r²SCAN", "starting_structure": "a measured one from the Crystallography Open Database"}, "values": {"filled_shells": {"Lu 5d": {"electrons_per_atom": 2.3, "centre_eV": -3.15, "lower_mark_eV": -8.0, "upper_mark_eV": -0.7}, "Lu 4f": {"electrons_per_atom": 14.0, "centre_eV": -5.02, "lower_mark_eV": -5.1, "upper_mark_eV": -5.0}, "Cu 3d": {"electrons_per_atom": 9.7, "centre_eV": -3.79, "lower_mark_eV": -4.7, "upper_mark_eV": -2.7}, "Si 3p": {"electrons_per_atom": 3.4, "centre_eV": -2.97, "lower_mark_eV": -5.5, "upper_mark_eV": -0.8}}, "states_at_the_fermi_level_per_eV_per_atom": 0.34, "mean_states_per_eV_per_atom_in_ranges_from_the_fermi_level": {"−1.5 to 0 eV": 0.47, "−0.3 to 0 eV": 0.19, "0 to 0.3 eV": 0.48, "0 to 1.5 eV": 0.4}, "shares_at_the_fermi_level_percent": {"Lu 5d": 62, "Si 3p": 16, "Cu 3d": 8, "the rest": 14}, "states_at_the_fermi_level_per_eV_per_atom_of_its_element": {"Lu 5d": 0.63, "Lu 4f": 0.002, "Cu 3d": 0.083, "Si 3p": 0.17}}, "ground_state": {"method": "r²SCAN", "program": "our DFT code", "energy_above_hull_meV_per_atom": 0, "magnetic_order": "none"}, "notes_on_the_results": {"notes": ["Within 1.5 eV of the Fermi level the density of states, per eV and atom and averaged over about 0.1 eV, is highest (0.83) at −0.85 eV. Within 1.5 eV of the Fermi level it is lowest (0.14) at −0.25 eV."]}, "run_times": {"this_property": ["Our DFT code, r²SCAN single point with density of states (6 atoms, 500 k-points, 3,249-point k-mesh for the density of states): 24 s on 4 vCPUs (AMD EPYC)."]}}